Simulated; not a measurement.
{"formula": "In2SnO5", "space_group": "Cmcm", "property": "point defect", "of": {"defect": "interstitial In"}, "method": {"name": "r²SCAN supercell at one k-point, searched from several starting structures in PBEsol, relaxed in VASP, given its energies by single points in our DFT code, corrected for its size, and set against HSE06's band edges", "program": "VASP 6.6.1 for the supercells' structures, with our DFT code for their energies, our DFT code for the band edges and the permittivity, and pydefect 0.10.1 for the correction", "known_error": "This sort of defect wasn't checked systematically, but donors' levels deeper than 0.1 eV were 0.4 eV from measured ones on average, and anion vacancies' 0.6 eV; formation energies were 0.5 eV off for Schottky and Frenkel pairs, nearly all in halides, and a like calculation of neutral oxygen vacancies was 0.8 eV off. All those tests but the oxygen vacancies' had VASP's energies for the supercells, and not our DFT code's. The cells weren't relaxed again in our DFT code, which would usually change the energies only slightly."}, "notes": ["Charges from +3 to +1 were calculated, in a supercell of 80 atoms whose images lie 10.5 Å apart. There, at one mean-value k-point, away from Γ, VASP relaxed seven defect structures with PBEsol, and then, with r²SCAN, the best at each charge that the defect held. A relaxation stops, often at its first step in the second functional, once it is predicted to gain under 4 meV more in the first or 8 meV in the second, and that gain is counted. One that runs out of steps may have up to 50 meV left. The size correction (after Kumagai and Oba) uses a static permittivity of 8.4 to 12.8 by axis.", "The remaining notes are on the crystal's structure and ground state.", "The gap of an oxide of Zn, Cd, In or tetravalent Sn in r²SCAN is often half the real one."], "caution": "Some of these results are doubtful; see the notes after them.", "values": {"host_band_gap_eV": 2.92, "stable_charges": [3, 2, 1], "further_charges_may_be_stable": true, "transition_levels": [{"charges": "+3/+2", "above_valence_band_eV": 2.79, "below_conduction_band_eV": 0.13}, {"charges": "+2/+1", "above_valence_band_eV": null, "below_conduction_band_eV": null}], "formation_energy_with_fermi_level_at_valence_band_top_eV": {"+3": -7.01, "+2": -4.22, "+1": null}, "formation_energy_with_fermi_level_in_mid_gap_eV": -2.63, "growth_for_these_energies": {"favours_the_defect": "most", "chemical_potentials_from_elements_at_0_K_eV": {"In": -0.42}, "in_equilibrium_with": ["the phases into which the crystal would decompose, in its place", "elemental Sn", "solid In₂O₃ from the Materials Project", "solid SnO₂ from the Materials Project"]}, "opposite_growth": {"chemical_potentials_from_elements_at_0_K_eV": {"In": -2.98}, "in_equilibrium_with": ["the phases into which the crystal would decompose, in its place", "O₂ gas at 1000 K and 1 bar", "solid In₂O₃ from the Materials Project"], "adds_to_formation_energy_eV": 2.56}, "unpaired_electrons": {"+3": 0, "+2": 1}}, "structure": {"cell": {"a": 4.019, "b": 10.726, "c": 10.5}, "sites": [["Sn", "4c", 0, 0.182, 0.25], ["In", "8f", 0, 0.1379, 0.5668], ["O", "4c", 0, 0.7451, 0.25], ["O", "8f", 0, 0.0503, 0.1158], ["O", "8f", 0, 0.2995, 0.0866]], "relaxed_in": "r²SCAN", "starting_structure": "a guess, made by putting other elements into a known structure and scaling its cell"}, "ground_state": {"method": "r²SCAN", "program": "our DFT code", "energy_above_hull_meV_per_atom": 58, "magnetic_order": "none"}, "notes_on_the_results": {"notes": ["Aligned by the mean electrostatic potential, HSE06's valence-band top lies 0.70 eV below r²SCAN's, and its conduction-band bottom 0.23 eV above r²SCAN's, whose gap is 2.00 eV with the supercell's settings. These values leave out spin–orbit coupling, which hardly changes the ground state's gap. Unless it is said below, a deep level stays put while those edges move, so its depth changes by that edge's shift.", "The formation energies and levels are from single points in our DFT code with r²SCAN, at the same k-point, on the structures that VASP relaxed: the perfect cell's and the defect's at charges of +3, +2 and +1. The elements' energies are our DFT code's too, as the chemical potentials are. The structures, the spins, the orbitals that decide which states count and the band masses are VASP's. So are r²SCAN's own gap and band edges above.", "The level (+2/+1) isn't given: a further electron may well be held like the one before it, but this method can't show how deeply. It isn't known whether the defect can turn negative. At a charge of +2 the electron has a wide orbital made of the band's own states, so that electron's energy is counted from the conduction-band bottom, and moves with it from r²SCAN to HSE06.", "At a charge of +3, it has 6 O at 2.22 to 2.25 Å. At a charge of +2, with one unpaired electron, it has 6 O at 2.23 to 2.26 Å.", "These energies put the crystal 58 meV per atom above its competing phases of other formulas, so it is taken as level with them, which narrows the chemical potentials' range or fixes them. From its element at 0 K, whatever else that would form, it costs 0.42 eV less.", "These further numbers aren't settled. By r²SCAN's own states, at +3, +2 and +1, (+2/+1) lies 0.12 eV inside the conduction band. A carrier in a wide orbital is counted from its band edge there, and moves with it from r²SCAN to HSE06. The energy of so spread an electron depends on the cell. At its one k-point, the perfect crystal's lowest empty level lies 0.80 eV above the conduction-band bottom.", "Whether a charge more negative than +1 is stable isn't known, since that turns on an energy that this method can't give.", "These numbers aren't settled, and are only for information. With the Fermi level at the valence-band top, the formation energy came out at −1.42 eV or less at a charge of +1 and 1.47 eV or less at 0. A bound isn't a run's energy, but that of the next charge with a weakly bound carrier added.", "O₂ is taken as no richer than at 1000 K and 1 bar, and all else is at 0 K. With the Fermi level less than 2.34 eV above the valence-band top its energy is below zero, so it would form until it had pushed the Fermi level back. No growth is in equilibrium with so unstable a crystal. Its own atoms' chemical potentials are on average 0.06 eV higher than those that are used, and one element's may be many times that, which would shift the formation energies, but not the levels.", "The size correction reaches 2.2 eV, so the energy at a charge of +3 is less sure. Each charge's spin was chosen at a k-point that splits degenerate levels, and in PBEsol unless another came close there, so a higher one may be the true one. Only its likeliest places were calculated, so a lower one may have been missed. Only the nearest neighbours are listed, so longer bonds may be left out. HSE06 often makes so wide a gap too narrow, by a few tenths of an eV or, in the widest, by over 2 eV, so levels may lie further from one edge or both than is given, and one just inside the true gap may be missed. The edges' error also passes into the formation energies of charged states, and of those with a shallow or localised carrier."]}, "run_times": {"this_property": ["Our DFT code, r²SCAN single point (16 atoms, 48 k-points): 8 s on 4 vCPUs (AMD EPYC).", "Our DFT code, HSE06 single point with band energies (16 atoms, 81 k-points, bands at 3 k-points): 2.0 min on 16 vCPUs (AMD EPYC).", "Our DFT code, r²SCAN single point with band energies (16 atoms, 96 k-points, bands at 4 k-points): 9 s on 4 vCPUs (AMD EPYC).", "Our DFT code, r²SCAN DFPT Γ-point phonons, permittivity and Born charges with their ground state (16 atoms, 80 k-points, further k-points of its own for the field's response): 72 s on 16 vCPUs (AMD EPYC).", "pydefect, finite-size charge corrections, 10 runs: 2 to 3 s each on 4 vCPUs (AMD EPYC), summing to 27 s.", "Our DFT code, r²SCAN single point, 4 runs (1 k-point): from 28 s (81 atoms, charged cell) to 51 s (81 atoms, spin-polarised, charged cell) on 4 vCPUs (Intel Xeon), summing to 2.4 min.", "Its runs, timed or not, include those on the perfect crystal, and any on an element, but not those behind its hull of competing phases."]}}